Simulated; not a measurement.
{"formula": "Ca4RhPd", "space_group": "C2/c", "property": "Bader charges", "method": {"name": "r²SCAN, with Bader's analysis of the density", "program": "our DFT code", "known_error": "In our tests on over 100 crystals, our DFT code's and VASP's mean charges of an element differed by 0.01 e in the median, and by about 0.3 e at most, in perchlorates, where our DFT code's match a calculation with all the electrons."}, "notes": ["A Bader charge is not an oxidation state: in a salt it's usually smaller, and in an alloy it also counts how the atoms share the space.", "Our own script averages the atoms' charges, and gives any maximum of the density on a bond between two like atoms of a non-metal or metalloid to those atoms.", "Electrons between the atoms, as in an electride, count as an atom's unless the density has a maximum there."], "structure": {"cell": {"a": 9.182, "b": 13.472, "c": 6.406, "beta": 123.7}, "sites": [["Ca", "8f", 0.1253, 0.175, 0.0945], ["Ca", "8f", 0.2024, 0.4409, 0.2676], ["Rh", "4e", 0, 0.0023, 0.25], ["Pd", "4e", 0, 0.6374, 0.25]], "relaxed_in": "r²SCAN", "starting_structure": "a calculated one from the Alexandria database"}, "values": {"mean_charges_e": {"Ca": 1.19, "Rh": -2.25, "Pd": -2.49}, "mean_basin_volumes_Å3": {"Ca": 18.1, "Rh": 40.3, "Pd": 52.0}}, "ground_state": {"method": "r²SCAN", "program": "our DFT code", "energy_above_hull_meV_per_atom": 0, "magnetic_order": "none"}, "run_times": {"this_property": ["Our DFT code, r²SCAN single point with Bader charges (12 atoms, 288 k-points): 18 s on 16 vCPUs (AMD EPYC)."]}}